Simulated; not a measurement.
{"series": "The residual resistivity of aluminides with Cl on sites of the other element, about 12 for each 100 of all the crystal's sites", "what_changes": "the host", "about": "These values are gathered from the members' own records, and the series may have further members that aren't given here. A pair of members is compared in the methods that have both. The methods disagree on it if two put it in opposite orders, each by more than any stated margin, and it's otherwise too close to tell if one is within that margin. Signs are counted likewise. A percentage is null where the mean size is within the margin. Agreement between methods doesn't show that they're right.", "quantities": [{"quantity": "the residual resistivity, in µΩ·cm", "methods_and_checks": ["The Kubo–Greenwood formula on plane-wave DFT in VASP, with our own extrapolation from an added scattering rate η to none, in three random supercells of about 200 sites, with their atoms at rest after relaxations by a learned potential and then PBEsol. The cells' scatter leaves a value unsure by several per cent or more, in all the methods alike, so close members' order is unsure. We didn't calculate whether a crystal would hold so much disorder. We compared about 680 of our results with about 3 defects for each 100 sites, in PBEsol, with the dilute limit by another method and program, which they needn't match exactly. In hosts with ample carriers, about 530 defects with no spin gave a median of 0.99 times that limit, with four fifths between 0.78 and 1.22 times, and all between 0.3 and 2.5. Another 70 weak scatterers, whose limit is under 5 µΩ·cm, gave 0.8 to 2.3 times, and 34 that were run with spin 0.2 to 1.9. In semimetals and other hosts with few carriers, 46 gave 0.1 to 3.3 times. That leaves out the cases that we call unresolved and ten whose guests lay in another place, and no larger amount was compared. The functionals share these errors, so their spread is no bound on them. This method narrowly passed its lab check on crystals. r²SCAN (or PBEsol, for three with moments) was off by a factor of 1.32 on average, where our limit for passing is 1.35, against the measured residual resistivities of 21 crystals with 2 to 26% of vacancies or solutes. It gave 0.6 to 1.3 times the measured value, but 3.5 times for one nitride whose perfect crystal is unstable. It put in the right order all ten pairs that differ only in amount, and whose measured values differ by over 20%. None had interstitials or exchanged atoms, and none was of NiAl, TiN, Ru, Mo, Rh or Ir."], "members": [{"member": "IrAl (CsCl type), with 11.8 for each 100 of all its sites, which is 24% of its Ir sites", "note": "Spin–orbit coupling, which these values lack, raised the resistivity of a lone defect of their sort by 16% in our other runs. In the relaxation up to 35% of a cell's atoms on sites moved by over 0.6 Å, so the lattice has partly rebuilt itself, and the name says only how it began. A cell changed its shape by 7%, which a film's surroundings might not allow. A relaxation stopped early, with forces of up to 0.15 eV/Å and pressures of up to 0.1 GPa.", "r²SCAN": 294.0, "PBEsol": 272.0, "LDA": 267.0}, {"member": "NiAl (CsCl type), with 11.8 for each 100 of all its sites, which is 24% of its Ni sites", "note": "In the relaxation up to 68% of a cell's atoms on sites moved by over 0.6 Å, so the lattice has partly rebuilt itself, and the name says only how it began. A cell changed its shape by 21%, which a film's surroundings might not allow.", "r²SCAN": 199.0, "PBEsol": 182.0, "LDA": 179.0}, {"member": "RhAl (CsCl type), with 11.8 for each 100 of all its sites, which is 24% of its Rh sites", "note": "In the relaxation up to 42% of a cell's atoms on sites moved by over 0.6 Å, so the lattice has partly rebuilt itself, and the name says only how it began. A cell changed its shape by 7%, which a film's surroundings might not allow. A relaxation stopped early, with forces of up to 0.19 eV/Å and pressures of up to 0.1 GPa.", "r²SCAN": 286.0, "PBEsol": 269.0, "LDA": 266.0}, {"member": "RuAl (CsCl type), with 11.8 for each 100 of all its sites, which is 24% of its Ru sites", "note": "Above about 300 µΩ·cm, localisation and the functionals' too small gaps matter, so the true value may be far higher. In the relaxation up to 13% of a cell's atoms on sites moved by over 0.6 Å, so the lattice has partly rebuilt itself, and the name says only how it began.", "r²SCAN": 322.0, "PBEsol": 289.0, "LDA": 286.0}], "agreement": {"margin": 2.0, "all methods": {"on_each_member's_sign": {"agree": 4, "disagree": 0}, "on_each_pair's_order": {"agree": 5, "disagree": 0, "too_close_to_tell": 1}}, "PBEsol against r²SCAN": {"on_each_member's_sign": {"agree": 4, "disagree": 0}, "on_each_pair's_order": {"agree": 6, "disagree": 0}, "mean_difference": -22.2, "mean_absolute_difference_as_percent_of_the_mean_size": 8.1, "mean_absolute_difference_in_changes_between_members_as_percent_of_their_mean_size": 14.1}, "LDA against r²SCAN": {"on_each_member's_sign": {"agree": 4, "disagree": 0}, "on_each_pair's_order": {"agree": 5, "disagree": 0, "too_close_to_tell": 1}, "mean_difference": -25.8, "mean_absolute_difference_as_percent_of_the_mean_size": 9.4, "mean_absolute_difference_in_changes_between_members_as_percent_of_their_mean_size": 14.6}}}]}